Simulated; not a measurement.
{"material": "Ag(001) on KCl(110) (rock salt structure)", "family": "metal films on oxides and halides", "design": {"metal": "Ag(001)", "substrate": "KCl(110)"}, "interface": "Ag(001) on KCl(110) (rock salt structure)", "metal_structure": "fcc", "model": "A clean film on a clean face, at 0 K. It is strained to a common cell with at least six of its atoms to a layer, and never to a smaller one or a multiple of that, even where the two lattices match, so it usually meets the face at many different sites. The work of adhesion is the work to part them, or twice the metal's surface energy if that is less. The contact angle follows from it by the Young–Dupré equation.", "method": "r²SCAN+rVV10 with PAW at 450 eV, in the DFT code. The learned potential PET-MAD searched for the face's reconstruction and the film's placing, and DFT relaxed the lowest that it found, with the ceramic's lower half held and the film's outer layers rigid. There is no dipole correction. Each material's crystal and surface energy, and an insulator's band edges, were calculated once beforehand, and aren't among this design's timed runs.", "check_against_measurements": {"summary": "The work of adhesion was compared with published wetting, mostly read at second hand (Harding 1970, Ogino 1973, Li 1992, Gladkikh 2015, and others). Nearly all is of liquid drops, whose works were divided by 0.78, the median ratio of the liquids' measured tensions to the calculated surface energies. On 46 pairs, changes were 0.73 J/m² off, against 0.84 for predicting none, but changes of substrate alone were no better than predicting none, and Fe, Co and Ni on silica came out about 1 J/m² too low. So the least change is supported only for a change of metal. A single contact angle, fitted to all pairs, does better, at 0.60. Pairs that reacted in the laboratory were left out, though some are allowed here, such as Ti on MgO. The angle was not scored, and the height and the barrier are unchecked. Three pairs that were found later, on Y₂O₃ and BaTiO₃, were missed by 0.4 to 0.6 J/m², and leave those figures nearly as they are. Only 16 of the listed crystals were compared, so the rest are unchecked, as are films of Sb, Bi and compounds.", "properties": {"work of adhesion": {"bar": "missed, with an error in a change of 0.73 J/m² where at most 0.45 was allowed, and 73% of signs right where 80% were needed", "least_change_taken_as_resolved": "0.8 J/m²"}}, "failed": {"a work of adhesion's change between two substrates": "an error in a change of 0.68 J/m², against a bar of 0.45 and 0.60 for predicting no change"}}, "work_of_adhesion_J_per_m2": 0.4, "work_to_part_J_per_m2": 0.4, "work_to_part_before_sides_relax_J_per_m2": 0.43, "work_to_part_by_PET_MAD_J_per_m2": 0.21, "given_back_as_sides_relax_J_per_m2": {"film": 0.01, "ceramic": 0.01}, "contact_angle_degrees": 134, "metal_surface_energy_J_per_m2": 1.29, "ceramic_surface_energy_mean_of_both_faces_J_per_m2": 0.36, "first_layer_above_highest_ceramic_atom_angstrom": 2.8, "first_layer_to_nearest_ceramic_atom": {"Ag–K": {"least_angstrom": 3.2, "mean_angstrom": 3.73, "film_atoms": 10, "film_atoms_near_the_least": 3, "near_means_within_angstrom": 0.35}, "Ag–Cl": {"least_angstrom": 2.89, "mean_angstrom": 3.54, "film_atoms": 10, "film_atoms_near_the_least": 4, "near_means_within_angstrom": 0.35}}, "in_the_top_angstrom_of_a_cell_of_the_bare_face": "1 Cl and 1 K", "area_angstrom2": 82.5, "film_principal_strains": [0.0263, -0.0324], "angle_as_laid_between_film_shortest_in_plane_bond_and_face_shortest_repeat_degrees": 25.2, "k_mesh": [4, 2, 1], "electron_barrier_with_HSE06_edges_eV": 2.57, "ceramic_HSE06_gap_on_its_mesh_eV": 6.6, "barrier_range_over_the_middle_atoms_eV": 0.45, "barrier_definition": "The bulk's HSE06 conduction edge, lined up on the electrostatic potential at the slab's middle atoms, less the slab's r²SCAN+rVV10 Fermi level. The range is the span of those atoms' line-ups. That span is between single sites of a thin, relaxed slab, and isn't the mean's error. In 173 test designs the innermost atoms alone moved the mean by at most about 0.25 eV.", "bulk_HSE06_and_r2SCAN_edges_seconds_on_16_CPUs": 6, "structure_relaxed_by_PET_MAD": {"cell_angstrom": [[0.0, 6.235, 0.0], [-13.227, 0.0, 0.0], [0.0, 0.0, 26.726]], "elements": ["K", "K", "K", "Cl", "Cl", "Cl", "K", "K", "K", "Cl", "Cl", "Cl", "K", "K", "K", "Cl", "Cl", "Cl", "K", "K", "K", "Cl", "Cl", "Cl", "Ag", "Ag", "Ag", "Ag", "Ag", "Ag", "Ag", "Ag", "Ag", "Ag", "Ag", "Ag", "Ag", "Ag", "Ag", "Ag", "Ag", "Ag", "Ag", "Ag", "Ag", "Ag", "Ag", "Ag", "Ag", "Ag", "Ag", "Ag", "Ag", "Ag", "Ag", "Ag", "Ag", "Ag", "Ag", "Ag", "Ag", "Ag", "Ag", "Ag"], "positions_angstrom": [[-6.615, 3.114, 5.544], [-2.206, 3.114, 5.544], [-11.024, 3.114, 5.544], [-6.611, 6.231, 5.5], [-2.202, 6.231, 5.5], [-11.02, 6.231, 5.5], [-8.818, 0.0, 7.645], [-4.409, 0.0, 7.645], [0.0, 0.0, 7.645], [-8.818, 3.118, 7.645], [-4.409, 3.118, 7.645], [0.0, 3.118, 7.645], [-6.588, 3.122, 9.937], [-2.231, 3.115, 9.932], [-11.023, 3.108, 9.968], [-6.589, 0.004, 9.895], [-2.227, -0.003, 9.893], [-11.023, -0.01, 9.925], [-8.768, 6.258, 11.983], [-4.402, 6.257, 12.018], [-13.274, 6.2, 11.988], [-8.751, 3.123, 12.181], [-4.408, 3.141, 12.236], [-0.079, 3.101, 12.167], [-12.952, 6.905, 15.152], [-11.595, 4.446, 15.05], [-10.344, 8.138, 15.042], [-15.578, 5.682, 15.047], [-14.235, 9.421, 14.897], [-19.594, 6.89, 15.051], [-18.246, 4.42, 14.978], [-16.923, 8.153, 14.975], [-22.214, 5.673, 15.16], [-20.932, 9.393, 14.906], [-12.295, 8.808, 17.096], [-10.968, 6.293, 17.132], [-9.643, 3.769, 17.1], [-14.946, 7.576, 17.071], [-13.647, 5.011, 17.097], [-18.895, 8.787, 17.047], [-17.581, 6.287, 17.067], [-16.265, 3.787, 17.046], [-21.517, 7.567, 17.1], [-20.216, 4.999, 17.075], [-12.951, 6.912, 19.188], [-11.628, 4.418, 19.188], [-10.306, 8.159, 19.188], [-15.596, 5.665, 19.188], [-14.274, 9.406, 19.188], [-19.564, 6.912, 19.188], [-18.242, 4.418, 19.188], [-16.919, 8.159, 19.188], [-22.21, 5.665, 19.188], [-20.887, 9.406, 19.188], [-12.29, 8.783, 21.226], [-10.967, 6.288, 21.226], [-9.644, 3.794, 21.226], [-14.935, 7.536, 21.226], [-13.612, 5.042, 21.226], [-18.903, 8.783, 21.226], [-17.58, 6.288, 21.226], [-16.258, 3.794, 21.226], [-21.548, 7.536, 21.226], [-20.226, 5.042, 21.226]]}, "structure_relaxed_by_DFT": {"cell_angstrom": [[0.0, 6.235, 0.0], [-13.227, 0.0, 0.0], [0.0, 0.0, 26.726]], "elements": ["K", "K", "K", "Cl", "Cl", "Cl", "K", "K", "K", "Cl", "Cl", "Cl", "K", "K", "K", "Cl", "Cl", "Cl", "K", "K", "K", "Cl", "Cl", "Cl", "Ag", "Ag", "Ag", "Ag", "Ag", "Ag", "Ag", "Ag", "Ag", "Ag", "Ag", "Ag", "Ag", "Ag", "Ag", "Ag", "Ag", "Ag", "Ag", "Ag", "Ag", "Ag", "Ag", "Ag", "Ag", "Ag", "Ag", "Ag", "Ag", "Ag", "Ag", "Ag", "Ag", "Ag", "Ag", "Ag", "Ag", "Ag", "Ag", "Ag"], "positions_angstrom": [[-6.615, 3.114, 5.544], [-2.206, 3.114, 5.544], [-11.024, 3.114, 5.544], [-6.611, 6.231, 5.5], [-2.202, 6.231, 5.5], [-11.02, 6.231, 5.5], [-8.818, 0.0, 7.645], [-4.409, 0.0, 7.645], [0.0, 0.0, 7.645], [-8.818, 3.118, 7.645], [-4.409, 3.118, 7.645], [0.0, 3.118, 7.645], [-6.588, 3.125, 9.968], [-2.227, 3.116, 9.961], [-11.021, 3.115, 10.003], [-6.591, 0.007, 9.908], [-2.221, -0.001, 9.904], [-11.022, -0.003, 9.933], [-8.78, 6.26, 12.012], [-4.401, 6.246, 12.046], [-13.265, 6.202, 12.016], [-8.75, 3.125, 12.202], [-4.399, 3.127, 12.231], [-0.069, 3.104, 12.194], [-12.944, 6.905, 15.14], [-11.608, 4.439, 15.045], [-10.331, 8.137, 15.037], [-15.585, 5.681, 15.065], [-14.254, 9.41, 14.924], [-19.588, 6.891, 15.066], [-18.248, 4.42, 15.004], [-16.923, 8.152, 14.991], [-22.221, 5.668, 15.149], [-20.913, 9.4, 14.931], [-12.29, 8.804, 17.072], [-10.97, 6.289, 17.103], [-9.652, 3.767, 17.076], [-14.937, 7.57, 17.058], [-13.645, 5.01, 17.073], [-18.902, 8.787, 17.042], [-17.582, 6.288, 17.06], [-16.266, 3.781, 17.039], [-21.524, 7.563, 17.076], [-20.228, 5.004, 17.063], [-12.953, 6.91, 19.117], [-11.63, 4.416, 19.117], [-10.308, 8.157, 19.117], [-15.598, 5.663, 19.117], [-14.276, 9.404, 19.117], [-19.566, 6.91, 19.117], [-18.244, 4.416, 19.117], [-16.921, 8.157, 19.117], [-22.212, 5.663, 19.117], [-20.889, 9.404, 19.117], [-12.292, 8.781, 21.155], [-10.969, 6.287, 21.155], [-9.646, 3.793, 21.155], [-14.937, 7.534, 21.155], [-13.614, 5.04, 21.155], [-18.905, 8.781, 21.155], [-17.582, 6.287, 21.155], [-16.26, 3.793, 21.155], [-21.55, 7.534, 21.155], [-20.228, 5.04, 21.155]]}, "run_times": ["search of a film's placings with PET-MAD (64 atoms): 37 s on 16 vCPUs (AMD EPYC).", "r²SCAN+rVV10 relaxation of a slab, 5 runs (24 to 64 atoms): 26 to 129 s each on 16 vCPUs (AMD EPYC, Intel Xeon).", "r²SCAN+rVV10 levels of a slab (64 atoms): 32 s on 16 vCPUs (AMD EPYC)."]}